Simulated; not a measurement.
{"formula": "TeSe2", "space_group": "R-3m", "property": "point defect", "of": {"defect": "F on Se's site"}, "method": {"name": "HSE06 supercell at one k-point, with the atoms held where r²SCAN+rVV10 left them after a search in PBEsol, and corrected for its size", "program": "VASP 6.6.1, with our DFT code for the band gap and the permittivities, and pydefect 0.10.1 for the correction", "known_error": "Twenty donors' levels were 0.13 eV from measured ones on average, but the eight deeper than 0.1 eV were 0.3 off and the worst 1.2."}, "notes": ["Charges from +1 to −1 were calculated, in a supercell of 48 atoms whose images lie 11.0 Å apart. There, at one mean-value k-point, away from Γ, VASP relaxed eleven defect structures with PBEsol, and then, with r²SCAN+rVV10, the best at each charge that the defect held. A relaxation stops, often at its first step in the second functional, once it is predicted to gain under 4 meV more in the first or 8 meV in the second, and that gain is counted. One that runs out of steps may have up to 50 meV left. The size correction (after Kumagai and Oba) uses a static permittivity of 10 to 165 by axis, from our DFT code's perturbation theory with r²SCAN. That functional gives this crystal a direct gap of only 0.25 eV, so the permittivity is a rough one, from a coarse k-mesh that avoids the points of high symmetry.", "Only the nearest neighbours are listed, so longer bonds may be left out.", "A shallow level's depth isn't the hybrid's own, since the model takes its mass and permittivity from the study in r²SCAN.", "The remaining notes are on the crystal's structure and ground state.", "The ground state's two gaps alone don't show whether spin–orbit coupling has inverted the bands.", "With spin–orbit coupling a gap in r²SCAN+rVV10 is usually too narrow, unless the bands are inverted, so it needn't be nearer the real one than the gap without."], "caution": "The crystal's structure or ground state is in some doubt; see the notes after the results.", "structure": {"cell": {"a": 3.937, "c": 18.792}, "sites": [["Te", "3a", 0, 0, 0], ["Se", "6c", 0, 0, 0.2448]], "relaxed_in": "r²SCAN+rVV10", "starting_structure": "a calculated one from the Alexandria database"}, "values": {"host_band_gap_eV": 0.41, "stable_charges": [1, 0], "transition_levels": [{"charges": "+1/0", "above_valence_band_eV": 0.41, "below_conduction_band_eV": 0.0, "kind": "shallow donor"}]}, "ground_state": {"method": "r²SCAN+rVV10", "program": "our DFT code", "energy_above_hull_meV_per_atom": 19, "magnetic_order": "none"}, "notes_on_the_results": {"notes": ["VASP then ran HSE06 on four of the defect's structures and on the perfect cell, with the atoms held. Those are the states that were stable in r²SCAN or might become so, and the hybrid hasn't tested any other charge. The valence-band top is the perfect cell's highest level, moved by r²SCAN's step from its k-point to the true top, and the gap of 0.4 eV is HSE06's by our DFT code. These values leave out spin–orbit coupling, which narrows the ground state's gap by 0.12 eV.", "As the Fermi level rises through the gap, the defect's charge goes from +1 to 0. (+1/0) is shallow: no deeper state of its electron was found, and a hydrogen-like model with a calculated band mass of 0.12 free-electron masses binds it by under 0.01 eV. No negative state was found to be stable in the gap (though the crossing (+1/−1) lies only 0.43 eV inside the conduction band).", "Counting from the valence-band top, the study from r²SCAN+rVV10's energies, in the same gap, has (+1/0) shallow, under 0.01 eV from the conduction-band bottom by a hydrogen-like model.", "At a charge of +1, it has 3 Te at 2.47 to 2.50 Å, where Se had 3 Te at 2.82 Å, and lies 0.7 Å off the site.", "The remaining notes are on the crystal's structure and ground state.", "The crystal lies 19 meV per atom above another structure of this formula, one from the Materials Project in space group C2, whose strongest bonds, judged by their lengths, form chains.", "In r²SCAN+rVV10, a gap as narrow as this crystal's is often half the real one, or less."]}, "run_times": {"this_property": ["Our DFT code, r²SCAN single point, 2 runs (3 atoms): 6 s (108 k-points) and 6 s (500 k-points) on 4 vCPUs (AMD EPYC).", "Our DFT code, r²SCAN single point with band energies, 5 runs (3 atoms, 256 k-points): from 5 s (bands at 15 k-points) to 9 s (bands at 156 k-points) on 4 vCPUs (AMD EPYC), summing to 31 s.", "Our DFT code, HSE06 single point with band energies, 2 runs (3 atoms, 196 k-points, bands at 3 k-points): 26 to 27 s each on 16 vCPUs (AMD EPYC).", "Our DFT code, r²SCAN DFPT permittivity and Born charges with their ground state (3 atoms, 108 k-points): 91 s on 4 vCPUs (AMD EPYC).", "Our DFT code, r²SCAN DFPT Γ-point phonons with their ground state (3 atoms, 108 k-points): 2.6 min on 4 vCPUs (AMD EPYC).", "pydefect, finite-size charge corrections, 15 runs: 3 to 4 s each on 4 vCPUs (AMD EPYC), summing to 51 s.", "Its runs, timed or not, include those on the perfect crystal, and the semilocal search for the defect's structures."]}}